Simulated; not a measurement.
{"formula": "Sr2CoGaO5", "space_group": "Cmc2_1", "property": "altermagnetism and spin splitting", "method": {"name": "r²SCAN+U (U = 2.3 eV on Co)", "program": "dft", "known_error": "Its classing of a given order agreed with a second analysis for all 137 antiferromagnets in our tests, so it is as sure as the calculated order and structure."}, "notes": ["The remaining notes are on the crystal's structure and ground state.", "In our tests on oxides, the gap in r²SCAN with a U missed measured ones by 0.5 eV on average, and was about as often too wide as too narrow.", "r²SCAN+U can choose the wrong magnetic order, or give one to a crystal that really has none."], "structure": {"cell": {"a": 3.242, "b": 14.192, "c": 10.171}, "sites": [["Sr", "4a", 0, 0.1127, 0], ["Sr", "4a", 0, 0.1339, 0.3873], ["Co", "4a", 0, 0.2238, 0.6678], ["Ga", "4a", 0, 0.4414, 0.2322], ["O", "4a", 0, 0.0504, 0.6422], ["O", "4a", 0, 0.2875, 0.0441], ["O", "4a", 0, 0.3153, 0.298], ["O", "4a", 0, 0.349, 0.6859], ["O", "4a", 0, 0.5001, 0.3916]], "relaxed_in": "r²SCAN+U (U = 2.3 eV on Co)", "starting_structure": "a calculated one from the Alexandria database"}, "values": {"is_altermagnet": false, "largest_spin_moment_within_a_sphere_μB": 2.8, "best_other_order_less_best_altermagnet_meV_per_magnetic_atom": -0.9}, "ground_state": {"method": "r²SCAN+U", "program": "dft", "energy_above_hull_meV_per_atom": 70, "magnetic_order": "antiferromagnetic"}, "notes_on_the_results": {"notes": ["In the calculated order, spins are parallel out to 3.24 Å, and opposed in all of the Co–Co pairs at 5.39 Å and in none at 6.48 Å. The real crystal's pattern can be another.", "It isn't an altermagnet, since a translation takes one spin's atoms to the other's, which makes the two spins' bands the same at every k-point. Of the orders that were searched, the best altermagnet lies 0.9 meV per Co higher. That compares the best order of each sort on the structure and k-points of the search's rougher runs, and so leaves out what each gains by relaxing. The two oppose about the same shares of the near pairs of spins, so a list of orders by those shares may show them as one."]}}